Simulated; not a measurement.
{"formula": "AcSnH", "space_group": "Cmcm", "property": "plasma frequency and Fermi velocity", "method": {"name": "r²SCAN", "program": "The DFT code and BoltzTraP2 26.3.1", "known_error": "In our tests on 28 metals, its plasma frequencies missed the measured ones by 13% in the median and were mostly too high, most of all in the magnets Fe and FeSn, at 1.7 and 2.6 times the measured."}, "notes": ["BoltzTraP2 interpolated the bands from 1708 irreducible k-points. The sums over the Fermi surface are at 300 K, without spin–orbit coupling. The plasma frequency is Drude's, unscreened. All electrons are taken to have one mean free path λ, which isn't calculated. Correlations that make electrons heavier are left out."], "values": {"plasma_frequency_eV": 2.44, "rms_fermi_velocity_1e5_m_per_s": 5.06, "resistivity_times_mean_free_path_1e-16_ohm_m2": 47.2, "lowest_plasma_frequency_eV": 1.54, "highest_plasma_frequency_eV": 3.31, "resistivity_times_mean_free_path_along_best_axis_1e-16_ohm_m2": 28.8, "resistivity_times_mean_free_path_along_worst_axis_1e-16_ohm_m2": 80.9}, "structure": {"cell": {"a": 4.722, "b": 13.069, "c": 4.565}, "sites": [["Ac", "4c", 0, 0.1542, 0.25], ["Sn", "4c", 0, 0.4328, 0.25], ["H", "4c", 0, 0.742, 0.25]], "relaxed_in": "r²SCAN", "starting_structure": "a calculated one from the Alexandria database"}, "ground_state": {"method": "r²SCAN", "program": "dft", "energy_above_hull_meV_per_atom": 0, "magnetic_order": "none"}, "notes_on_the_results": {"notes": ["The plasma frequency is 3.31 eV along c, 2.11 along a and 1.54 along b, with a root mean square of 2.44. On their own k-mesh, these sums have 0.21 states per eV and atom at the Fermi level.", "The resistivity times λ is 28.8 × 10⁻¹⁶ Ω m² along c, 60.4 along a and 80.9 along b, with a harmonic mean of 47.2."]}, "run_times": {"this_property": ["r²SCAN single point with band energies (6 atoms, 336 k-points, bands at 100 k-points): 19 s on 4 vCPUs (Intel Xeon).", "r²SCAN single point with band energies, 6 runs (6 atoms, 336 k-points): from 5 s (bands at 320 k-points) to 55 s (bands at 1,708 k-points) on 16 vCPUs, summing to 1.8 min.", "BoltzTraP2, band interpolation and Boltzmann transport, 4 runs (6 atoms, 4 bands): from 4 s (100 irreducible k-points) to 17 s (1,708 irreducible k-points) on 4 vCPUs, summing to 33 s.", "Together these used 33 vCPU-minutes."]}}